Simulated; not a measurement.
{"formula": "Ta3IrN", "space_group": "Cmcm", "property": "Bader charges", "method": {"name": "r²SCAN, with Bader's analysis of the density", "program": "our DFT code", "known_error": "In our tests on over 100 crystals, our DFT code's and VASP's mean charges of an element differed by 0.01 e in the median, and by about 0.3 e at most, in perchlorates, where our DFT code's match a calculation with all the electrons."}, "notes": ["Sites are numbered by element in the order of the structure's list, and are given only where an element's atoms differ by 0.05 e or more.", "A Bader charge is not an oxidation state: in a salt it's usually smaller, and in an alloy it also counts how the atoms share the space.", "Our own script averages the atoms' charges, and gives any maximum of the density on a bond between two like atoms of a non-metal or metalloid to those atoms.", "Electrons between the atoms, as in an electride, count as an atom's unless the density has a maximum there.", "The values leave out spin–orbit coupling."], "values": {"mean_charges_e": {"Ta": 1.3, "Ir": -1.99, "N": -1.91}, "charges_of_unlike_sites_e": {"Ta1": 1.09, "Ta2": 1.41}, "mean_basin_volumes_Å3": {"Ta": 13.6, "Ir": 22.0, "N": 9.8}}, "structure": {"cell": {"a": 3.048, "b": 11.062, "c": 8.622}, "sites": [["Ta", "4c", 0, 0.0359, 0.25], ["Ta", "8f", 0, 0.3691, 0.0448], ["Ir", "4c", 0, 0.7461, 0.25], ["N", "4a", 0, 0, 0]], "relaxed_in": "r²SCAN", "starting_structure": "a calculated one from the Alexandria database"}, "ground_state": {"method": "r²SCAN", "program": "our DFT code", "energy_above_hull_meV_per_atom": 57, "magnetic_order": "none"}, "run_times": {"this_property": ["Our DFT code, r²SCAN single point with Bader charges (10 atoms, 648 k-points): 39 s on 4 vCPUs (AMD EPYC)."]}}